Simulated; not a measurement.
{"formula": "V4AlC2Sb", "space_group": "P-6m2", "property": "electric field gradients and quadrupole couplings", "method": {"name": "r²SCAN", "program": "dft", "known_error": "In our tests on 74 crystals, none a known magnet or with a U, 83 quadrupole couplings lay typically 10% from the measured ones, but small ones can be far off, and in four salts with nearly degenerate d orbitals Fe's Mössbauer splittings were mostly 1.6 to 3 times too large."}, "notes": ["The gradients are for atoms at rest. Vzz is the tensor's principal value of largest size. A coupling is the size of eQVzz/h, for the isotope's tabulated quadrupole moment Q (Stone, IAEA, INDC(NDS)-0833, 2021). A site's number counts its element's sites in the structure's order.", "Spin–orbit coupling is left out, which can move the gradients at and beside Sb. In our tests it moved some heavy elements' by next to nothing, and Bi's in Bi₂Se₃ by over half.", "The gradients are those of the magnetic state, whose order, uneven filling of the orbitals or slight distortion can give a site a gradient or an asymmetry that the structure's symmetry forbids. Where it makes a site's atoms differ, the largest is given. An NQR line leaves out the hyperfine field of that order, which would split it."], "caution": "Some of these results are doubtful; see the notes after them.", "structure": {"cell": {"a": 3.035, "c": 12.778}, "sites": [["V", "2g", 0, 0, 0.3293], ["V", "2h", "1/3", "2/3", 0.1654], ["Al", "1a", 0, 0, 0], ["C", "2i", "2/3", "1/3", 0.2472], ["Sb", "1d", "1/3", "2/3", 0.5]], "relaxed_in": "r²SCAN", "starting_structure": "a calculated one from the Open Quantum Materials Database"}, "values": {"sites": {"V1": {"Vzz_1e21_V_per_m2": 0.21, "asymmetry": 0.91, "isotope": "51V", "quadrupole_coupling_size_MHz": 0.263, "highest_NQR_line_MHz": 0.051}, "V2": {"Vzz_1e21_V_per_m2": 0.41, "asymmetry": 0.26, "isotope": "51V", "quadrupole_coupling_size_MHz": 0.509, "highest_NQR_line_MHz": 0.108}, "Al": {"Vzz_1e21_V_per_m2": -3.98, "asymmetry": 0.01, "isotope": "27Al", "quadrupole_coupling_size_MHz": 14.1, "highest_NQR_line_MHz": 4.23}, "C": {"Vzz_1e21_V_per_m2": 0.19, "asymmetry": 0.03}, "Sb": {"Vzz_1e21_V_per_m2": -24.4, "asymmetry": 0.03, "Vzz_axis": "along c", "isotope": "121Sb", "quadrupole_coupling_size_MHz": 320, "highest_NQR_line_MHz": 96.1}}}, "ground_state": {"method": "r²SCAN", "program": "dft", "energy_above_hull_meV_per_atom": 129, "magnetic_order": "antiferromagnetic", "kind_of_order_is_decided_in_this_method": false}, "notes_on_the_results": {"notes": ["By Löwdin's projections, Sb's p orbital along the axis of Vzz holds 1.36 electrons, and the two across it 1.07 each on average. These counts move charge from anions to cations, so they compare only between sites with like neighbours, and to about 0.03 electron. In our tests such counts followed large changes of a gradient, but not always those of about 10%.", "At V1, V2, Al and C, a coarser mesh of k-points may change the gradient by up to a quarter, or by 0.04 × 10²¹ V/m² where it is small.", "Where the asymmetry is near 1, Vzz's sign and axis say little.", "The remaining notes are on the crystal's structure and ground state.", "The magnetic order is undecided, since the lowest states are too close to rank with confidence. DFT often gives a metal weak moments that the real one lacks, so this one's may not be real."]}, "run_times": {"this_property": ["r²SCAN single point with electric field gradients, 2 runs (16 atoms, spin-polarised): 29 s (432 k-points) and 55 s (952 k-points) on 16 vCPUs (AMD EPYC).", "r²SCAN single point (16 atoms, 512 k-points, spin-polarised): 49 s on 16 vCPUs (AMD EPYC).", "Together these used 35 vCPU-minutes."]}}